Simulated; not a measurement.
{"formula": "TbPO4", "space_group": "I4_1/amd", "property": "how the gap and the moments change with volume and pressure", "method": {"name": "a calculation under pressure, starting from the crystal as relaxed in PBE+D3", "program": "our DFT code", "run_in": "PBE+D3", "as_run": ["Our DFT code calculated the response to pressure, in PBE+D3."], "in_general": "The crystal is held at 2% less and more volume, or 1% if its gap is narrow, with its shape and atoms relaxed, in the ground state's own method and magnetic order. The gap is that method's own, and not a hybrid's. No slope counts where the two sides differ widely, as when another band edge or spin state takes over. Our DFT code or VASP gives each cell's forces, stress, moments and levels. Our DFT code relaxes the atoms, and our own scripts do so for VASP, whose stress they correct for its cutoff. They also choose the cells and take differences.", "caveats": ["Our PAW files hold the 4f electrons of Tb in the core, as those of a trivalent ion, so its 4f moments and levels are left out unless a method treats that shell by name."]}, "values": {"gap's_slope_with_the_logarithm_of_the_volume_in_eV": -7.46, "gap's_slope_with_pressure_in_meV_per_GPa": 52.7, "least_direct_gap's_slope_with_the_logarithm_of_the_volume_in_eV": -7.46, "growth_of_the_moments_for_1%_more_volume_in_%": null, "bulk_modulus_under_hydrostatic_pressure_in_GPa": 142}, "structure": {"origin_choice": 2, "cell": {"a": 6.943, "c": 6.066}, "sites": [["Tb", "4a", 0, 0.75, 0.125], ["P", "4b", 0, 0.25, 0.375], ["O", "16h", 0, 0.0751, 0.2155]], "relaxed_in": "PBE+D3", "starting_structure": "a measured one from the Crystallography Open Database"}, "notes_on_the_results": {"notes": ["Our DFT code calculated the response to pressure, in PBE+D3.", "Under pressure: with 2% less and more volume (steps of 0.02 in ln V), and the shape and atoms relaxed, the pressure changes by +3.01 and −2.66 GPa, which is a bulk modulus of 142 GPa. Each 1% of volume changes a by 0.42% and c by 0.17%.", "The PBE+D3 gap changes by +150 meV when squeezed and by −148 meV when stretched, so dE/d ln V is −7.46 eV and dE/dP is 52.7 meV per GPa.", "The gap stays direct, so the least direct gap has the same slope."]}, "run_times": {"this_calculation": ["Our DFT code, PBE+D3 relaxation in a fixed cell, 5 runs (12 atoms, 256 k-points): from 5 s (1 step) to 25 s (4 steps) on 4 vCPUs (Intel Xeon), summing to 80 s.", "Our DFT code, PBE+D3 single point with band energies, 3 runs (12 atoms, 4×4×4 k-mesh, bands at 38 k-points): 4 to 13 s each on 4 vCPUs (Intel Xeon), summing to 21 s.", "Together these used 6.7 vCPU-minutes."]}}